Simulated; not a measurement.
{"formula": "Nb5C2", "space_group": "C2/c", "property": "electric field gradients and quadrupole couplings", "method": {"name": "r²SCAN", "program": "dft", "known_error": "In our tests on 74 crystals, 83 quadrupole couplings of various elements lay typically 10% from the measured ones, and within 25% four times in five, though small ones can be far off."}, "notes": ["The gradients are for atoms at rest. Vzz is the tensor's principal value of largest size. A coupling is the size of eQVzz/h, for the isotope's tabulated quadrupole moment Q (Stone, IAEA, INDC(NDS)-0833, 2021). A site's number counts its element's sites in the structure's order."], "caution": "Some of these results are doubtful; see the notes after them.", "structure": {"cell": {"a": 13.884, "b": 5.477, "c": 5.715, "beta": 107.59}, "sites": [["Nb", "4e", 0, 0.1027, 0.25], ["Nb", "8f", 0.1019, 0.4039, 0.9187], ["Nb", "8f", 0.2005, 0.094, 0.6536], ["C", "8f", 0.1501, 0.2517, 0.2888]], "relaxed_in": "r²SCAN", "starting_structure": "a calculated one from the Alexandria database"}, "values": {"sites": {"Nb1": {"Vzz_1e21_V_per_m2": -11.6, "asymmetry": 0.68, "Vzz_axis": "at 22° to its shortest bond (to C)", "isotope": "93Nb", "quadrupole_coupling_size_MHz": 90.0, "highest_NQR_line_MHz": 14.4}, "Nb2": {"Vzz_1e21_V_per_m2": -10.1, "asymmetry": 0.29, "Vzz_axis": "at 28° to its shortest bond (to C)", "isotope": "93Nb", "quadrupole_coupling_size_MHz": 78.1, "highest_NQR_line_MHz": 12.9}, "Nb3": {"Vzz_1e21_V_per_m2": -8.91, "asymmetry": 0.82, "Vzz_axis": "at 43° to its shortest bond (to C)", "isotope": "93Nb", "quadrupole_coupling_size_MHz": 69.0, "highest_NQR_line_MHz": 10.8}, "C": {"Vzz_1e21_V_per_m2": 0.37, "asymmetry": 0.91}}}, "ground_state": {"method": "r²SCAN", "program": "dft", "energy_above_hull_meV_per_atom": 89, "magnetic_order": "none"}, "notes_on_the_results": {"notes": ["By Löwdin's projections, Nb1's d orbitals hold 4.11 electrons, and dxy + dx²−y² − (dxz + dyz)/2 − dz² is −0.02, with z along the axis of Vzz; Nb2's d orbitals hold 4.14 electrons, and dxy + dx²−y² − (dxz + dyz)/2 − dz² is +0.06, with z along the axis of Vzz; Nb3's d orbitals hold 4.11 electrons, and dxy + dx²−y² − (dxz + dyz)/2 − dz² is +0.04, with z along the axis of Vzz. These counts move charge from anions to cations, so they compare only between sites with like neighbours, and to about 0.03 electron. A positive imbalance makes Vzz more positive, but uneven p orbitals, which aren't counted, often outweigh it.", "At C, a coarser mesh of k-points may change the gradient by up to a quarter, or by 0.04 × 10²¹ V/m² where it is small.", "Where the asymmetry is near 1, Vzz's sign and axis say little."]}, "run_times": {"this_property": ["r²SCAN single point with electric field gradients, 2 runs (14 atoms): 11 s (420 k-points) and 18 s (960 k-points) on 16 vCPUs (AMD EPYC).", "r²SCAN single point (14 atoms, 420 k-points): 18 s on 16 vCPUs (AMD EPYC).", "Together these used 13 vCPU-minutes."]}}